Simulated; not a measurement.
{"material": "amorphous SiO₂/largely crystalline HfO₂ with an oxide layer of 50% Al and 50% Dy, at 3.6×10¹⁴ cations/cm²", "family": "thinner and thicker dipole layers between amorphous silica and largely crystalline hafnia", "design": {"dopant": "Al", "codopant": "Dy", "share": 50, "cations": 4}, "added_cations_1e14_per_cm2": {"Al": 1.81, "Dy": 1.81}, "method": "Learned potentials made this structure. NEP89 quenched the two films, and PET-MAD relaxed them, and then, with every mass set to 25 u, melted the middle of the stack at 5000 K, held it at 3200 K for 4.5 ps, cooled it to 1400 K in 9 ps and then to 100 K, and relaxed it. r²SCAN in our DFT code at 500 eV (PAW, Γ point, dipole correction) then relaxed it for up to 12 steps, towards 0.12 eV/Å. Atoms tagged 0 stayed where the potentials put them, and those tagged 2 moved as one body. The undoped stacks' and crystalline oxides' values were calculated beforehand in our DFT code, with the same PAW files. A threshold shift is the vacuum step of a blank, which is the same stack with a layer of HfO₂, less this stack's. The learned potential is poor for open 4f shells, so it melted Y in place of Dy, and only the DFT relaxation tells the two apart. There Dy is trivalent, with its 4f electrons held in the core, so their levels are left out of the gap. The blank's layer has as many cations as this one. What HSE06 adds to the blank is taken from a blank with eight. No cell was tested for whether bonds still join the silica to the hafnia.", "check_against_measurements": "At this dose the method failed its check. With La, Al and Y, mean shifts from the blank were 0.165 V off, where predicting no shift gives 0.166, though the three came out in the measured order. From the stack with no layer, which wasn't the check's zero, they were 0.05 V off. The measured values were interpolated or scaled from other doses, and the other elements and quantities are unchecked at this one. Measured with Al alone, in other stacks: +40 mV for each 10¹⁴/cm² (Suarez-Segovia et al., IEEE Electron Device Letters), and +0.12 V for 0.56 nm of its oxide (Zheng et al., IEEE Transactions on Electron Devices, 2022). Measured with Dy alone, in other stacks: about −0.25 V from a 1 nm cap, of which an unknown share reached the interface (Van Elshocht et al., Journal of Vacuum Science and Technology B 27, 209, 2009).", "limits": "There is no silicon channel, gate metal or fixed charge, and the layer was put at the interface by hand. The potentials have no explicit long-range electrostatics. PET-MAD's energies favour large dipoles more than r²SCAN's do, so it probably exaggerates differences between layers. The slab's free faces can set its gap. The melt's height is fixed by an assumed volume for each oxide, which the added thickness mostly repeats.", "note": "This is one small glass. Its step scatters from glass to glass by 0.6 to 1.2 V, depending on the layer, so only the mean of many is a prediction. A state's shares are as our DFT code divides it among the atoms, and another division would give other shares.", "caution": "Some of these results are doubtful; see the notes after them.", "zero_of_the_shifts": "The blank only adds HfO₂ to HfO₂, which should shift nothing, yet its vacuum step lies 0.21 ± 0.05 V from that of the stack with no layer, for an unknown cause. So the zero of these shifts is unsure by about that much, and those from the blank were mostly more negative than the measured ones. This layer's mean shift is negative from the blank and positive from the stack with no layer, so the calculation doesn't show which way it moves a threshold.", "threshold_shift_of_all_cells_V": {"mean": -0.112, "standard_error": 0.088, "cells": 124, "mean_from_the_stack_with_no_layer": 0.103}, "r2SCAN": {"vacuum_step_hafnia_less_silica_eV": -1.364, "slab_gap_eV": 3.742, "highest_filled_state_shares": {"Si": 0.02, "O": 0.96, "Hf": 0.0, "Al": 0.01, "Dy": 0.01}, "lowest_empty_state_shares": {"Si": 0.01, "O": 0.47, "Hf": 0.51, "Al": 0.0, "Dy": 0.01}, "threshold_shift_V": 0.018, "largest_force_left_eV_per_angstrom": 0.107, "dopants": {"Al": {"effective_coordination_number": 3.84, "oxygen_bond_angstrom": 1.767, "share_of_its_oxygens_on_Si": 0.43, "share_of_its_oxygens_on_Hf": 0.43}, "Dy": {"effective_coordination_number": 4.59, "oxygen_bond_angstrom": 2.244, "share_of_its_oxygens_on_Si": 0.56, "share_of_its_oxygens_on_Hf": 0.44}}, "Si_O_Si_bridges": 42, "oxygens_on_one_Si": 12, "O_O_bonds": 0}, "structure_from_the_learned_potentials": {"cell_angstrom": [10.5, 10.5, 28.0], "elements": "Si O Si O O Si Si O Si O O O O Si O Si O O O O Si O Si O O Si Si Si O O O O Si O O Si O O O Si O O O Si O Si O O O O O O O Si Si O O O O O O O Si Si Si O Si O O Si O O Hf Hf Hf Hf Hf O O O Hf Hf O Hf Hf O O O O O O Hf O O O O O O Hf Hf O Hf O O O O O O Hf O O O Hf O Hf O Hf Hf O O O O O Hf O Hf O O O O O Hf Hf O Hf Hf O O O O O O O O O O Al O O Dy Dy Al O O", "tags": "1111001010010000000001011110000101010010101000101011001100011111111100112221222221112211211212121111121211121212221211212212121212211221211121221111111111", "positions_angstrom": [[7.005, 4.77, 9.229], [1.74, 5.438, 13.277], [2.94, 1.79, 14.103], [10.452, 6.175, 10.48], [0.617, 8.298, 5.891], [5.634, 7.336, 8.572], [2.742, 5.652, 12.005], [6.863, 6.361, 9.021], [10.074, 7.591, 11.221], [8.092, 10.269, 7.967], [0.619, 5.64, 6.027], [4.971, 7.868, 9.927], [3.835, 1.949, 5.401], [0.667, 4.243, 6.857], [4.625, 6.351, 7.746], [8.202, 0.136, 6.373], [4.425, 3.103, 7.642], [7.179, 9.641, 5.561], [0.771, 4.534, 8.455], [8.822, 2.155, 8.601], [4.677, 1.736, 8.481], [5.79, 4.257, 10.24], [8.435, 2.931, 7.235], [2.538, 8.724, 9.62], [1.423, 2.176, 14.046], [4.18, 9.475, 15.076], [4.46, 0.884, 11.41], [1.352, 7.004, 6.487], [7.817, 1.752, 6.25], [5.42, 7.312, 5.399], [9.778, 3.491, 6.535], [10.456, 8.638, 10.042], [3.579, 0.453, 6.044], [8.856, 4.88, 12.678], [2.006, 3.444, 6.424], [3.666, 8.389, 10.718], [9.753, 10.49, 5.892], [1.272, 7.04, 8.12], [3.16, 7.248, 11.783], [5.799, 8.831, 5.966], [4.046, 9.822, 11.375], [2.869, 7.014, 5.938], [3.693, 1.54, 12.7], [7.788, 0.97, 9.016], [6.238, 1.427, 8.805], [0.658, 9.84, 6.389], [8.284, 4.428, 10.136], [2.009, 0.063, 5.834], [8.512, 7.58, 11.5], [0.725, 9.852, 7.998], [8.113, 0.387, 10.457], [8.466, 2.376, 12.042], [3.978, 0.544, 7.622], [3.627, 3.347, 6.246], [8.968, 3.812, 11.43], [0.04, 3.655, 11.003], [5.976, 8.555, 7.559], [4.214, 4.76, 5.648], [7.401, 4.099, 7.758], [3.043, 8.325, 15.347], [7.974, 10.362, 13.029], [4.057, 1.635, 10.013], [5.596, 4.698, 11.843], [0.734, 4.849, 10.052], [7.643, 0.946, 11.887], [4.054, 4.763, 12.284], [1.101, 8.535, 8.933], [6.206, 3.664, 12.972], [4.566, 9.791, 5.483], [4.319, 6.324, 6.143], [3.273, 0.42, 15.115], [2.238, 5.03, 10.589], [6.913, 4.422, 21.069], [9.5, 2.669, 22.168], [4.25, 9.672, 22.16], [2.7, 4.237, 17.27], [9.502, 9.669, 22.165], [8.353, 0.923, 22.593], [5.504, 6.17, 20.584], [2.782, 6.171, 20.78], [1.666, 4.422, 21.071], [6.103, 6.203, 18.21], [5.392, 9.491, 16.227], [0.019, 2.688, 18.49], [9.499, 6.168, 22.167], [5.544, 4.425, 22.544], [1.596, 7.668, 18.976], [1.672, 4.378, 18.93], [0.294, 7.924, 22.534], [3.814, 2.935, 14.943], [8.095, 9.954, 16.224], [1.666, 7.923, 21.064], [6.49, 3.011, 16.589], [8.352, 4.422, 22.595], [1.295, 2.739, 16.838], [0.293, 4.418, 22.541], [6.762, 8.049, 18.926], [4.508, 7.538, 17.949], [2.695, 8.07, 17.43], [2.337, 0.886, 17.284], [1.824, 6.115, 16.872], [6.915, 7.917, 21.065], [6.291, 6.096, 12.11], [2.779, 2.674, 20.784], [6.358, 0.942, 18.534], [6.755, 4.411, 18.993], [9.384, 1.129, 17.843], [0.255, 2.664, 20.585], [5.538, 2.896, 18.416], [8.034, 6.168, 20.773], [5.139, 9.276, 13.806], [5.5, 2.68, 20.584], [6.916, 0.922, 21.066], [2.779, 9.673, 20.772], [9.74, 9.315, 17.341], [5.542, 0.924, 22.532], [7.936, 1.513, 16.429], [5.517, 9.509, 18.326], [8.353, 7.915, 22.593], [9.476, 7.684, 18.374], [8.029, 2.674, 20.779], [3.103, 7.926, 22.591], [3.721, 2.356, 17.758], [4.25, 2.674, 22.17], [9.664, 4.449, 18.242], [1.664, 0.922, 21.066], [1.442, 1.169, 18.963], [3.103, 0.92, 22.591], [7.733, 7.444, 14.203], [0.252, 9.673, 20.58], [5.544, 7.922, 22.536], [7.028, 9.437, 14.467], [5.774, 2.846, 14.67], [3.102, 4.425, 22.601], [4.251, 6.173, 22.169], [0.185, 6.148, 18.505], [5.502, 9.668, 20.577], [6.512, 1.073, 14.852], [8.973, 2.552, 15.252], [7.334, 6.334, 16.72], [0.259, 6.167, 20.587], [1.181, 9.682, 16.974], [0.293, 0.917, 22.539], [8.026, 9.669, 20.783], [6.028, 1.128, 11.772], [4.572, 4.77, 17.689], [8.636, 6.73, 15.608], [9.929, 5.624, 15.129], [9.862, 8.066, 15.809], [10.379, 3.761, 14.126], [1.016, 7.175, 14.441], [7.861, 6.495, 12.64], [3.55, 9.938, 18.038], [0.366, 7.855, 12.6]]}, "structure_after_r2SCAN": {"cell_angstrom": [10.5, 10.5, 28.0], "elements": "Si O Si O O Si Si O Si O O O O Si O Si O O O O Si O Si O O Si Si Si O O O O Si O O Si O O O Si O O O Si O Si O O O O O O O Si Si O O O O O O O Si Si Si O Si O O Si O O Hf Hf Hf Hf Hf O O O Hf Hf O Hf Hf O O O O O O Hf O O O O O O Hf Hf O Hf O O O O O O Hf O O O Hf O Hf O Hf Hf O O O O O Hf O Hf O O O O O Hf Hf O Hf Hf O O O O O O O O O O Al O O Dy Dy Al O O", "tags": "1111001010010000000001011110000101010010101000101011001100011111111100112221222221112211211212121111121211121212221211212212121212211221211121221111111111", "positions_angstrom": [[6.998, 4.769, 9.208], [1.795, 5.47, 13.256], [2.948, 1.904, 13.954], [10.342, 6.165, 10.382], [0.617, 8.298, 5.891], [5.634, 7.336, 8.572], [2.77, 5.715, 11.978], [6.863, 6.361, 9.021], [10.021, 7.588, 11.129], [8.092, 10.269, 7.967], [0.619, 5.64, 6.027], [4.977, 7.929, 9.912], [3.835, 1.949, 5.401], [0.667, 4.243, 6.857], [4.625, 6.351, 7.746], [8.202, 0.136, 6.373], [4.425, 3.103, 7.642], [7.179, 9.641, 5.561], [0.771, 4.534, 8.455], [8.822, 2.155, 8.601], [4.677, 1.736, 8.481], [5.73, 4.27, 10.145], [8.435, 2.931, 7.235], [2.522, 8.73, 9.635], [1.44, 2.179, 13.722], [4.291, 9.544, 14.788], [4.571, 0.92, 11.376], [1.352, 7.004, 6.487], [7.817, 1.752, 6.25], [5.42, 7.312, 5.399], [9.778, 3.491, 6.535], [10.42, 8.642, 9.979], [3.579, 0.453, 6.044], [8.88, 4.907, 12.673], [2.006, 3.444, 6.424], [3.676, 8.446, 10.713], [9.753, 10.49, 5.892], [1.272, 7.04, 8.12], [3.214, 7.309, 11.808], [5.799, 8.831, 5.966], [3.995, 9.912, 11.362], [2.869, 7.014, 5.938], [4.002, 1.731, 12.721], [7.788, 0.97, 9.016], [6.238, 1.427, 8.805], [0.658, 9.84, 6.389], [8.225, 4.388, 10.17], [2.009, 0.063, 5.834], [8.466, 7.603, 11.421], [0.725, 9.852, 7.998], [8.207, 0.379, 10.424], [8.54, 2.374, 12.048], [3.978, 0.544, 7.622], [3.627, 3.347, 6.246], [8.992, 3.821, 11.436], [0.061, 3.693, 10.992], [5.976, 8.555, 7.559], [4.214, 4.76, 5.648], [7.401, 4.099, 7.758], [3.155, 8.413, 15.071], [8.165, 10.344, 12.966], [4.086, 1.684, 10.021], [5.59, 4.724, 11.735], [0.721, 4.886, 10.031], [7.774, 0.929, 11.86], [4.06, 4.778, 12.214], [1.101, 8.536, 8.918], [6.258, 3.673, 12.805], [4.566, 9.791, 5.483], [4.319, 6.324, 6.143], [3.389, 0.51, 14.885], [2.214, 5.172, 10.556], [7.096, 4.521, 20.744], [9.684, 2.768, 21.843], [4.433, 9.77, 21.836], [2.865, 4.289, 16.886], [9.686, 9.767, 21.84], [8.537, 1.021, 22.268], [5.687, 6.269, 20.26], [2.965, 6.27, 20.455], [1.85, 4.521, 20.747], [6.21, 6.292, 17.975], [5.488, 9.545, 15.94], [0.138, 2.752, 18.172], [9.683, 6.266, 21.842], [5.727, 4.524, 22.219], [1.747, 7.76, 18.675], [1.834, 4.453, 18.582], [0.477, 8.023, 22.209], [3.715, 3.078, 14.867], [8.078, 9.984, 16.151], [1.85, 8.021, 20.739], [6.457, 3.058, 16.232], [8.535, 4.521, 22.271], [1.39, 2.808, 16.504], [0.476, 4.516, 22.217], [6.958, 8.153, 18.623], [4.665, 7.675, 17.742], [2.862, 8.184, 17.17], [2.476, 0.956, 17.018], [2.011, 6.224, 16.57], [7.099, 8.016, 20.741], [6.286, 6.111, 12.016], [2.962, 2.773, 20.459], [6.536, 1.083, 18.191], [6.902, 4.488, 18.677], [9.484, 1.162, 17.626], [0.438, 2.763, 20.261], [5.631, 3.022, 18.117], [8.217, 6.267, 20.449], [5.276, 9.334, 13.546], [5.684, 2.779, 20.26], [7.1, 1.021, 20.741], [2.962, 9.771, 20.448], [9.867, 9.411, 17.083], [5.726, 1.022, 22.208], [7.939, 1.559, 16.267], [5.708, 9.599, 18.028], [8.536, 8.014, 22.268], [9.662, 7.685, 17.96], [8.212, 2.772, 20.454], [3.286, 8.024, 22.266], [3.807, 2.459, 17.539], [4.433, 2.772, 21.845], [9.785, 4.514, 18.044], [1.847, 1.02, 20.741], [1.57, 1.251, 18.667], [3.286, 1.019, 22.267], [7.773, 7.439, 14.081], [0.435, 9.772, 20.255], [5.727, 8.021, 22.212], [7.136, 9.422, 14.344], [5.685, 2.739, 14.373], [3.286, 4.524, 22.276], [4.435, 6.271, 21.845], [0.391, 6.166, 18.156], [5.686, 9.766, 20.252], [6.64, 1.08, 14.632], [9.122, 2.617, 15.235], [7.426, 6.409, 16.504], [0.442, 6.266, 20.262], [1.32, 9.757, 16.7], [0.476, 1.016, 22.215], [8.209, 9.768, 20.459], [6.149, 1.08, 11.708], [4.687, 4.874, 17.419], [8.763, 6.845, 15.476], [10.097, 5.742, 15.15], [9.896, 8.29, 15.453], [10.467, 3.839, 14.111], [1.12, 7.293, 14.316], [7.856, 6.492, 12.555], [3.723, 10.058, 17.749], [0.373, 7.818, 12.466]]}, "notes_on_the_results": {"known_limit": "Where our DFT code holds a lanthanide's 4f shell in the core, it uses pslibrary's PAW files with an added f projector. That projector was set by agreement with VASP, so a repeat in VASP isn't wholly independent. "}, "run_times": ["melt and quench of 2 cells with the learned potential PET-MAD, 64 runs (154 atoms): 1,965 to 4,939 s each on 4 vCPUs (AMD EPYC, Intel Xeon).", "r²SCAN relaxation in our DFT code, 126 runs (154 atoms): 100 to 594 s each on 16 vCPUs (AMD EPYC, Intel Xeon).", "HSE06 single point in our DFT code, 4 runs (154 atoms): 413 to 609 s each on 16 vCPUs (AMD EPYC)."]}